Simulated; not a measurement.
{"formula": "Ag3SiCl2F6", "space_group": "C2/m", "property": "relaxed structure and formation energy", "method": {"name": "r²SCAN", "program": "dft", "known_error": "On oxides and halides in our tests, it missed measured formation enthalpies by 0.07 eV per atom and volumes by 1% on average. Its competing phases and elements may have used any of our builds. Put on one zero, their energies agreed within 0.13 meV per atom in nine of ten, but about one magnetic run in fifty ended in another state."}, "notes": ["A learned potential took the relaxation's first steps, and DFT finished it. No distortion of lower symmetry was looked for, except any that an order of spins or orbitals brings, so the crystal may be unstable against one.", "The hull is built from a list of measured and predicted phases of these elements, in the same method. Most of those were relaxed by a learned potential and then loosely by DFT, which in a few left the potential's cell as it was.", "In our tests the cohesive energies of 22 transition metals missed by 0.4 eV per atom on average, and a compound carries its elements' errors in proportion.", "The states at the Fermi level are averaged over about 0.1 eV.", "A label such as Ag1 counts that element's sites, in the structure's order.", "The formation energy is relative to fcc Ag, diamond Si, Cl₂ molecules and F₂ molecules.", "Our list of phases has no other structure of this formula, so none was compared.", "Without a U, r²SCAN can turn an insulating oxide or halide with moments into a metal.", "r²SCAN can give a metal moments that are too large, or that the real one lacks, and can choose the wrong order."], "caution": "Some of these results are doubtful; see the notes after them.", "values": {"formation_energy_eV_per_atom": -1.984, "energy_above_hull_meV_per_atom": 0, "cohesive_energy_eV_per_atom": 3.75, "band_gap_eV": 0.0, "states_at_fermi_level_per_eV_per_atom": 0.31, "unenhanced_sommerfeld_coefficient_mJ_per_K2_per_mol_of_atoms": 0.72, "density_g_per_cm3": 4.87, "volume_Å3_per_atom": 15.25, "magnetic_order": "ferromagnetic", "kind_of_order_is_decided_in_this_method": false, "net_moment_μB_per_formula_unit": 0.92, "dimensions_of_bonding": 3, "is_polar": false, "nearest_neighbours_Å": {"Si–F": 1.68, "Ag–Cl": 2.45}, "neighbours": {"Ag1": "2 Cl at 2.45 Å and 4 F at 2.45 Å [AgCl₂F₄ octahedron, angles 80 to 100°]", "Ag2": "2 Cl at 2.48 Å, 4 F at 2.59 Å and 2 Ag at 3.10 Å", "Si": "6 F (2 at 1.68 and 4 at 1.71 Å) [SiF₆ octahedron]", "Cl": "3 Ag (1 at 2.45 and 2 at 2.48 Å)", "F1": "1 Si at 1.68 Å and 2 Ag at 2.59 Å", "F2": "1 Si at 1.71 Å and 2 Ag at 2.45 and 2.59 Å"}, "shortest_distances_of_other_pairs_Å": {"Ag–Si": 3.51}, "lowest_mixture_of_other_formulas": [{"formula": "Ag2SiF6", "space_group": "C2/m", "share_of_atoms": 0.6, "formation_energy_eV_per_atom": -2.465, "structure_is_from": "Alexandria"}, {"formula": "Ag3Cl5", "space_group": "C2/m", "share_of_atoms": 0.267, "formation_energy_eV_per_atom": -0.584, "structure_is_by_analogy": true}, {"formula": "SiF4", "space_group": "I-43m", "share_of_atoms": 0.083, "formation_energy_eV_per_atom": -3.381, "structure_is_from": "the Materials Project"}, {"formula": "AgF2", "space_group": "Pbca", "share_of_atoms": 0.05, "formation_energy_eV_per_atom": -1.328, "structure_is_from": "the Materials Project"}], "energy_above_that_mixture_meV_per_atom": -1}, "structure": {"cell": {"a": 12.579, "b": 6.202, "c": 4.691, "beta": 88.7}, "sites": [["Ag", "2a", 0, 0, 0], ["Ag", "4f", 0.25, 0.25, 0.5], ["Si", "2d", 0, 0.5, 0.5], ["Cl", "4i", 0.1879, 0, 0.1254], ["F", "4i", 0.3917, 0, 0.7165], ["F", "8j", 0.0579, 0.3039, 0.6999]], "relaxed_in": "r²SCAN", "before_relaxation": {"source": "a calculated one from the Alexandria database", "space_group": "C2/m", "cell": {"a": 12.599, "b": 6.367, "c": 4.95, "beta": 90.52}, "sites": [["Ag", "2a", 0, 0, 0], ["Ag", "4f", 0.25, 0.25, 0.5], ["Si", "2d", 0, 0.5, 0.5], ["Cl", "4i", 0.1884, 0, 0.1484], ["F", "4i", 0.3922, 0, 0.7081], ["F", "8j", 0.0603, 0.3063, 0.6932]]}}, "notes_on_the_results": {"notes": ["Through its 2 Cl and 4 F, Ag1 shares corners with 8 Ag (Ag–F/Cl–Ag 112 to 119°) and 4 Si. Through its 2 Cl and 4 F, Ag2 shares edges with 2 Ag and 2 Si, and corners with 4 Ag (Ag–F/Cl–Ag 112 to 119°). Through its 6 F, Si shares edges with 4 Ag, and corners with 4 Ag.", "The magnetic order is undecided, since the lowest states are too close to rank with confidence.", "Its Fermi level lies about 0.5 eV below a gap of about 2.7 eV, with 1 hole between them for every 12 atoms."]}, "run_times": {"relaxation_and_ground_state": ["The learned potential PET-MAD, first guess at the structure, which DFT may not use (12 atoms): 19 s on 4 vCPUs (Intel Xeon).", "r²SCAN single point, 7 runs (12 atoms): from 7 s (96 k-points, light settings) to 15 s (120 k-points, spin-polarised, light settings) on 4 vCPUs (Intel Xeon), summing to 84 s.", "r²SCAN single point, 14 runs (spin-polarised): from 10 s (12 atoms, 96 k-points, light settings) to 2.9 min (48 atoms, 144 k-points) on 16 vCPUs (Intel Xeon), summing to 7.6 min.", "r²SCAN relaxation (12 atoms, 192 k-points, spin-polarised, 7 steps): 21 s on 16 vCPUs (Intel Xeon).", "r²SCAN single point with band energies, 2 runs (12 atoms, 576 k-points, spin-polarised): 33 s (bands at 5 k-points) and 35 s (bands at 331 k-points) on 16 vCPUs (Intel Xeon).", "Together these used 2.5 vCPU-hours."]}}